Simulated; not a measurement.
{"formula": "RbYCo2Cl8", "space_group": "C2/m", "property": "relaxed structure and formation energy", "method": {"name": "r²SCAN+U+rVV10 (U = 2.3 eV on Co)", "program": "dft", "known_error": "On oxides and halides with a U in our tests, it missed measured formation enthalpies by 0.03 eV per atom and volumes by 2% on average. Its competing phases and elements may have used any of our builds. Put on one zero, their energies agreed within 0.13 meV per atom in nine of ten, but about one magnetic run in fifty ended in another state."}, "notes": ["A learned potential took the relaxation's first steps, and DFT finished it. No distortion of lower symmetry was looked for, except any that an order of spins or orbitals brings, so the crystal may be unstable against one.", "The hull is built from a list of measured and predicted phases of these elements, in the same method. Most of those were relaxed by a learned potential and then loosely by DFT, which in a few left the potential's cell as it was.", "The energies of the metals with a U, and of O₂, F₂ and Cl₂, each have a shift that is fitted to measured formation enthalpies.", "A label such as Cl1 counts that element's sites, in the structure's order.", "The formation energy is relative to bcc Rb, hcp Y (ferromagnetic in r²SCAN+rVV10, unlike the real metal; the moments lower that metal by about 40 meV per Y atom), Co's fitted energy and Cl₂'s fitted energy.", "Our list of phases has no other structure of this formula, so none was compared.", "In our tests on five chlorides and bromides, the gap in r²SCAN with a U was up to 1.5 eV too narrow.", "r²SCAN+U+rVV10 can choose the wrong magnetic order, or give one to a crystal that really has none."], "caution": "Some of these results are doubtful; see the notes after them.", "structure": {"cell": {"a": 10.193, "b": 7.244, "c": 9.358, "beta": 99.3}, "sites": [["Rb", "2a", 0, 0, 0], ["Y", "2c", 0, 0, 0.5], ["Co", "4i", 0.3955, 0, 0.7219], ["Cl", "4i", 0.2571, 0, 0.5014], ["Cl", "4i", 0.3165, 0, 0.9278], ["Cl", "8j", 0.033, 0.2483, 0.7106]], "relaxed_in": "r²SCAN+U+rVV10 (U = 2.3 eV on Co)", "before_relaxation": {"source": "a calculated one from the Alexandria database", "space_group": "C2/m", "cell": {"a": 10.663, "b": 7.33, "c": 9.829, "beta": 95.34}, "sites": [["Rb", "2a", 0, 0, 0], ["Y", "2c", 0, 0, 0.5], ["Co", "4i", 0.3803, 0, 0.7107], ["Cl", "4i", 0.2489, 0, 0.5143], ["Cl", "4i", 0.3037, 0, 0.9092], ["Cl", "8j", 0.0089, 0.2489, 0.7001]]}}, "values": {"formation_energy_eV_per_atom": -1.721, "energy_above_hull_meV_per_atom": 86, "band_gap_eV": 3.27, "gap_is_direct": true, "least_direct_gap_eV": 3.27, "density_g_per_cm3": 2.8, "volume_Å3_per_atom": 28.41, "magnetic_order": "antiferromagnetic", "kind_of_order_is_decided_in_this_method": true, "net_moment_μB_per_formula_unit": 0.0, "dimensions_of_bonding": 3, "is_polar": false, "nearest_neighbours_Å": {"Co–Cl": 2.21, "Y–Cl": 2.62, "Rb–Cl": 3.31}, "neighbours": {"Rb": "10 Cl (4 at 3.31, 2 at 3.40 and 4 at 4.08 Å)", "Y": "6 Cl (2 at 2.62 and 4 at 2.65 Å) [YCl₆ octahedron, angles 86 to 94°]", "Co": "4 Cl (1 at 2.21, 1 at 2.30 and 2 at 2.31 Å) [CoCl₄ tetrahedron, angles 104 to 122°]", "Cl1": "1 Co at 2.30 Å and 1 Y at 2.62 Å", "Cl2": "1 Co at 2.21 Å and 3 Rb (1 at 3.40 and 2 at 4.08 Å)", "Cl3": "1 Co at 2.31 Å, 1 Y at 2.65 Å and 1 Rb at 3.31 Å"}, "lowest_mixture_of_other_formulas": [{"formula": "CoCl2", "space_group": "R-3m", "share_of_atoms": 0.5, "formation_energy_eV_per_atom": -1.06, "structure_is_from": "the Materials Project"}, {"formula": "RbY2Cl7", "space_group": "Pnma", "share_of_atoms": 0.278, "formation_energy_eV_per_atom": -2.593, "structure_is_from": "the Materials Project"}, {"formula": "Rb2YCl5", "space_group": "Pnma", "share_of_atoms": 0.222, "formation_energy_eV_per_atom": -2.505, "structure_is_from": "Alexandria"}], "energy_above_that_mixture_meV_per_atom": 86}, "notes_on_the_results": {"notes": ["The lowest orders that were compared lie within 1 meV per magnetic atom of each other, so in this method the crystal would order only below about 10 K, if at all, unless other pairs of spins couple more strongly.", "Through its 6 Cl, Y shares corners with 6 Co. Through its 4 Cl, Co shares corners with 3 Y. That count leaves out Rb.", "Occupations of the d shells' natural orbitals, out of 1 for each spin, with U = 2.3 eV on Co: Co, majority 1.00 × 4, 0.99 and minority 0.99 × 2, 0.12, 0.10, 0.09.", "The electrons with a U may settle in several states, and this is the lowest that a search found in this cell.", "The band gap is direct, at the zone-boundary point k = (0, 0, 0.5). Here k is in the reciprocal axes of the conventional cell."]}, "run_times": {"relaxation_and_ground_state": ["The learned potential PET-OMat, first guess at the structure, which DFT may not use (12 atoms): 7 s on 4 vCPUs (Intel Xeon).", "r²SCAN+U+rVV10 single point, 10 runs (12 atoms): from 18 s (30 k-points, light settings) to 38 s (30 k-points, spin-polarised, light settings) on 4 vCPUs (Intel Xeon), summing to 4.0 min.", "r²SCAN+U+rVV10 single point, 19 runs (spin-polarised): from 12 s (24 atoms, 16 k-points, light settings) to 45 s (12 atoms, 120 k-points) on 16 vCPUs (Intel Xeon), summing to 6.8 min.", "r²SCAN+U+rVV10 search for the lowest filling of the orbitals, 2 runs (12 atoms, 9 k-points, spin-polarised, light settings): 32 s to 3.2 min each on 4 vCPUs (Intel Xeon).", "r²SCAN+U+rVV10 relaxation, 2 runs (12 atoms, 30 k-points, spin-polarised): 8 s (2 steps) and 15 s (7 steps) on 16 vCPUs (Intel Xeon).", "r²SCAN+U+rVV10 single point with band energies, 2 runs (12 atoms, 120 k-points, spin-polarised): 24 s (bands at 26 k-points) and 50 s (bands at 77 k-points) on 16 vCPUs (Intel Xeon).", "Together these used 2.8 vCPU-hours."]}}